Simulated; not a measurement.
{"formula": "Mg2PdO4", "space_group": "Imma", "property": "Seebeck coefficient against doping and temperature", "of": {"carriers": "holes"}, "method": {"name": "Boltzmann equation at a constant relaxation time, on HSE06's bands with spin–orbit coupling, as our own script fitted them to its levels and r²SCAN's", "program": "The DFT code and BoltzTraP2 26.3.1", "known_error": "In our only tests with gaps over 1 eV in r²SCAN, on three oxides and TiCoSb, whose gaps reach 2.2 eV, it fell short of all 14 measured coefficients, typically by a third."}, "notes": ["BoltzTraP2 interpolated the bands from 257 k-points that symmetry leaves distinct, and misses further points near the edges by about 2 meV.", "Each mass is that of one parabolic band with as many holes and the same conductivity or Seebeck coefficient.", "While one sign of carrier conducts, the coefficient depends on how the relaxation time changes with energy, and not on its length. The second set of values has scattering in proportion to the density of states, which in doped crystals missed measurements by more, nearly always falling short, and sometimes had the wrong sign.", "Doping only moves the Fermi level in the static crystal's bands, which is crude at 10²¹ per cm³. Phonon drag and polarons are left out, and whether the crystal can be so doped or so heated isn't calculated."], "caution": "Some of these results are doubtful; see the notes after them.", "values": {"net_doping_per_cm3": [1e+18, 1e+19, 1e+20, 1e+21], "seebeck_coefficient_microvolt_per_K": {"300 K": [649, 452, 260, 107], "600 K": [745, 547, 350, 164], "900 K": [789, 590, 392, 198]}, "seebeck_coefficient_with_scattering_by_density_of_states_microvolt_per_K": {"300 K": [575, 378, 190, 73], "600 K": [688, 490, 296, 132], "900 K": [746, 548, 351, 166]}, "seebeck_coefficient_by_axis_microvolt_per_K": {"a": {"300 K": [651, 453, 262, 108], "600 K": [748, 550, 353, 166], "900 K": [790, 591, 393, 198]}, "b": {"300 K": [592, 394, 199, 32], "600 K": [673, 476, 280, 109], "900 K": [792, 595, 401, 255]}, "c": {"300 K": [652, 454, 263, 108], "600 K": [745, 547, 350, 161], "900 K": [787, 589, 391, 196]}}, "conductivity_over_relaxation_time_1e18_per_ohm_m_s": {"300 K": [0.014, 0.14, 1.4, 13], "600 K": [0.013, 0.13, 1.3, 13], "900 K": [0.012, 0.12, 1.2, 12]}, "conductivity_over_relaxation_time_by_axis_1e18_per_ohm_m_s": {"a": {"300 K": [0.027, 0.27, 2.7, 25], "600 K": [0.025, 0.25, 2.5, 24], "900 K": [0.024, 0.24, 2.4, 23]}, "b": {"300 K": [0.0016, 0.016, 0.15, 0.67], "600 K": [0.00086, 0.0086, 0.081, 0.52], "900 K": [0.00065, 0.0065, 0.064, 0.53]}, "c": {"300 K": [0.015, 0.15, 1.5, 14], "600 K": [0.014, 0.14, 1.4, 13], "900 K": [0.013, 0.13, 1.3, 12]}}, "fermi_level_below_the_valence_band_top_eV": {"300 K": [-0.13, -0.07, 0.0, 0.1], "600 K": [-0.31, -0.19, -0.07, 0.08], "900 K": [-0.52, -0.34, -0.16, 0.04]}, "conductivity_mass_in_electron_masses": {"300 K": [2.0, 2.0, 2.0, 2.1], "600 K": [2.1, 2.1, 2.1, 2.2], "900 K": [2.3, 2.3, 2.3, 2.4]}, "seebeck_mass_in_electron_masses": {"300 K": [3.3, 3.3, 3.4, 3.9], "600 K": [3.5, 3.5, 3.5, 3.5], "900 K": [3.3, 3.3, 3.3, 3.2]}, "highest_power_factor_over_relaxation_time_1e10_W_per_m_K2_s": {"300 K": 15, "600 K": 34, "900 K": 47}, "doping_at_that_power_factor_per_cm3": {"300 K": 8e+20, "600 K": 1e+21, "900 K": 1e+21}, "seebeck_coefficient_at_that_power_factor_microvolt_per_K": {"300 K": 122, "600 K": 164, "900 K": 198}, "gap_of_these_bands_eV": 2.47}, "structure": {"cell": {"a": 5.928, "b": 6.043, "c": 8.519}, "sites": [["Mg", "4c", 0.25, 0.25, 0.25], ["Mg", "4e", 0, 0.25, 0.6425], ["Pd", "4a", 0, 0, 0], ["O", "8h", 0, 0.0194, 0.2355], ["O", "8i", 0.2265, 0.25, 0.0029]], "relaxed_in": "r²SCAN", "starting_structure": "a calculated one, made by putting other elements into a structure from the Materials Project or the Crystallography Open Database and relaxing it with the learned potential PET-OMat"}, "ground_state": {"method": "r²SCAN", "program": "dft", "energy_above_hull_meV_per_atom": 17, "magnetic_order": "none"}, "notes_on_the_results": {"notes": ["The bands are r²SCAN's, corrected by a fit to HSE06's own levels at 38 k-points. Near the edges the fit misses a point that is left out of it by about 5 meV, on average.", "The bands have a gap of 2.47 eV, against a gap of 1.08 eV in r²SCAN with spin–orbit coupling.", "Within 0.3 eV of their top, the valence bands have maxima at the zone-boundary point k = (0, 0, 1) (one valley). Here k is in the reciprocal axes of the conventional cell. Valleys with a barrier of under 15 meV between them count as one.", "The values without an axis are for grains of all orientations side by side. It can conduct under 5% as well along b as it does at best, so the coefficient there is of little use.", "The highest power factor is sought among the dopings of 10¹⁷ to 10²¹ per cm³ that give the coefficient the carriers' own sign, and leave the Fermi level within 0.5 eV of the gap. At 600 and 900 K it is still rising at one of those limits.", "The remaining notes are on the crystal's structure and ground state.", "The crystal lies 17 meV per atom above another structure of this formula, one built by analogy with a form of Ni₂PdO₄, in space group Cmmm.", "In our tests on compounds of Rh, Ir, Pd, Pt or Au with oxygen or a halogen, so narrow a gap in r²SCAN was typically 45 to 65% narrower than HSE06's, which may itself be too wide."]}, "run_times": {"this_property": ["r²SCAN+SOC single point with band energies, 7 runs (14 atoms, 4×4×4 k-mesh): from 6 s (bands at 4 k-points) to 23 s (bands at 83 k-points) on 16 vCPUs, summing to 90 s.", "Gaussian-process model of a hybrid's correction to the bands, 3 runs: 1 s each on 4 vCPUs (Intel Xeon), summing to 3 s.", "HSE06+SOC single point with band energies, 2 runs (14 atoms, 3×3×3 k-mesh, light settings): 40 s (bands at 12 k-points) and 57 s (bands at 18 k-points) on 16 vCPUs (AMD EPYC).", "BoltzTraP2, band interpolation and Boltzmann transport (14 atoms, 11 bands, 257 irreducible k-points): 6 s on 4 vCPUs (Intel Xeon).", "BoltzTraP2, band interpolation and search for valleys (14 atoms, 11 bands, 257 irreducible k-points): 3 s on 4 vCPUs (Intel Xeon).", "Together these used 51 vCPU-minutes."]}}